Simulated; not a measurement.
{"subject": "Diffusion of F as an interstitial along the coincidence interface of NiAl(110) with Ta-terminated WC-type TaN(0001)", "series": ["Interstitials diffusing along the coincidence interface of NiAl(110) with Ta-terminated WC-type TaN(0001), in which the moving element changes", "Diffusion of F as an interstitial along interfaces of NiAl (CsCl type), in which the liner or cap changes"], "method": "Plane-wave PAW r²SCAN, at a cutoff of 570 eV, with no spin–orbit coupling, zero-point energy, tunnelling or entropy. The periodic cell has 296 sites and one defect, 11.8 Å from its images. Its size is fixed, as are the atoms at its second interface, 12.5 Å away through the NiAl and 11.0 Å on the other side. The perfect crystal's cell has 128 sites, and meshes that are about as dense. A learned potential proposed the defect's forms and the hops between them, some of several atoms at once, from 4.5 Å into the NiAl, where heights are negative, to 1.0 Å beyond the interface. The guest wasn't tried on the sites of the TaN or inside that, where it may lie lower. An optimiser of ours then relaxed on r²SCAN's forces the forms that might be lowest, and the forms and saddles of the lowest routes, aiming at 0.03 eV/Å, on 3 k-points and with a Gaussian smearing of 0.25 eV. Those runs had no spin. Hops in which atoms pass from site to site in a ring round the cell, or that take an antisite about half its width from the rest of the defect, were left out. Each relaxed hop was traced from end to end, in steps that move no atom by more than about 1 Å, so a short one may have no points but its ends and its top. No frequencies were calculated. Each energy is a single point on 17 k-points, with a search for lower electronic states, extrapolated from a smearing of 0.15 eV. There the program solves a few k-points and interpolates to the rest, and the search's trials take a coarser mesh. The other methods are such single points on r²SCAN's deciding structures, on 17 k-points, scaled to their own volume of NiAl: PBEsol (510 eV, lengths × 0.9993) and RPBE (510 eV, lengths × 1.0186). Lengths, charges and moments are r²SCAN's. A route is a chain of hops that carries F on without end, at least partly along the named direction, and its migration barrier is its highest point over that defect's lowest form. Each migration barrier counts from the lowest state in its own cell, so where the interface binds the mover it can have a higher one than the crystal and still carry more.", "known_errors": "In random cases without a gap, a second search, twice as hard and on another potential, changed the easiest direction's value by 0.03 eV on average (2% of the mean value), and by over 0.1 eV in 4 of 32, and the other direction's by 0.02 eV on average (1% of the mean value), and by over 0.1 eV in 3 of 32. In tests, mostly of metals' grain boundaries, a new search in a cell of about twice the area changed the easiest direction's value by 0.15 eV on average (8% of the mean value), and by over 0.1 eV in 7 of 12, and the other direction's by 0.13 eV on average (6% of the mean value), and by over 0.1 eV in 3 of 11. One ordered boundary or interface at 0 K isn't a real one, which is more disordered and has many routes.", "lab_check": "This sort missed its lab check, of activation energies along wires' interfaces. Differences between liners or caps were off by 0.39 eV, or 128% of their measured size. Real liners and caps are often amorphous, and ours are crystals.", "clean_interface": {"method": "r²SCAN", "surface_cells_of_wire_and_partner": [13, 20], "angle_between_their_shortest_lattice_vectors_deg": 16.1, "wire_strain_percent": 0, "partner_principal_strains_percent": [1.5, -0.6], "wire_thickness_A": 12.5, "partner_thickness_A": 11.0, "wire_atoms_in_a_full_layer": 26, "wire_atoms_added_at_the_interface": 0, "wires_outer_layers": [{"atoms": 26, "spacing_from_the_partners_first_layer_A": 2.31}], "pairs_across_the_interface": {"Al-N": {"shortest_A": 3.79}, "Al-Ta": {"shortest_A": 2.63, "within_3.49_A": {"pairs_per_nm2": 24.5, "mean_A": 2.92}}, "Ni-N": {"shortest_A": 3.62}, "Ni-Ta": {"shortest_A": 2.47, "within_3.53_A": {"pairs_per_nm2": 26.5, "mean_A": 2.9}}}, "work_of_separation_J_m2": 4.13, "work_of_parting_one_layer_within_the_wire_J_m2": 3.11, "found_by": "learned potentials' searches over translations and the number of the wire's formula units, with the lowest forms relaxed in r²SCAN. The orientation and termination were chosen, and the interface was kept sharp."}, "in_the_perfect_crystal": [{"defect": "F as an interstitial", "searched": {"PET-MAD": {"starts": 23, "forms": 2, "paths": 85}, "r²SCAN": {"forms": 1, "paths": 7, "further_tops_looked_at": 5}}, "forms": [{"form": "A", "F": {"neighbours_A": {"Al": [1.77, 1.77], "Ni": [2.11, 2.12]}, "next_atom_beyond_those_A": 2.57, "Voronoi_volume_A3": 9.3}, "over_the_lowest_form_eV": {"r²SCAN": 0.0}}], "main_hops": [{"hop": 1, "between_forms": ["A", "A"], "atoms_that_move_A": [["F", 0.85]], "F_at_the_top": {"neighbours_A": {"Al": [1.76, 1.76]}, "next_atom_beyond_those_A": 2.09, "Voronoi_volume_A3": 9.3, "Bader_charge_e": -1.03}, "top_over_its_two_ends_eV": {"r²SCAN": [0.01, 0.01]}, "top_over_the_lowest_form_eV": {"r²SCAN": 0.01}}, {"hop": 2, "between_forms": ["A", "A"], "atoms_that_move_A": [["F", 2.21]], "F_at_the_top": {"neighbours_A": {"Al": [1.79, 2.18, 2.18], "Ni": [1.98, 1.98]}, "next_atom_beyond_those_A": 2.65, "Voronoi_volume_A3": 9.2, "Bader_charge_e": -1.02}, "top_over_its_two_ends_eV": {"r²SCAN": [0.34, 0.34]}, "top_over_the_lowest_form_eV": {"r²SCAN": 0.34}}], "lowest_route_in_any_direction": {"hops_in_a_repeat": 3, "repeat_A": 2.86, "highest_hop": 2, "migration_barrier_eV": {"r²SCAN": 0.34, "PBEsol": 0.24, "RPBE": 0.3}}}], "at_the_interface": [{"defect": "F as an interstitial", "searched": {"PET-MAD": {"starts": 224, "forms": 105, "paths": 634}, "r²SCAN": {"forms": 15, "paths": 11, "further_tops_looked_at": 17}}, "forms": [{"form": "A", "F": {"height_A": 0.62, "neighbours_A": {"Ta": [2.03, 2.06, 2.06], "Al": [2.27]}, "next_atom_beyond_those_A": 2.6, "Voronoi_volume_A3": 11.1}, "over_the_lowest_form_eV": {"r²SCAN": 0.0}}, {"form": "B", "F": {"height_A": -0.95, "neighbours_A": {"Al": [1.75, 2.3], "Ni": [2.04], "Ta": [2.12]}, "next_atom_beyond_those_A": 2.58, "Voronoi_volume_A3": 10.7}, "over_the_lowest_form_eV": {"r²SCAN": 0.67}}, {"form": "C", "F": {"height_A": -1.92, "neighbours_A": {"Al": [1.83, 1.83], "Ni": [2.05, 2.3]}, "next_atom_beyond_those_A": 2.63, "Voronoi_volume_A3": 9.9}, "over_the_lowest_form_eV": {"r²SCAN": 0.75}}, {"form": "D", "F": {"height_A": -1.02, "neighbours_A": {"Al": [1.83, 1.85], "Ni": [1.99], "Ta": [2.22]}, "next_atom_beyond_those_A": 2.53, "Voronoi_volume_A3": 10.0}, "over_the_lowest_form_eV": {"r²SCAN": 0.77}}, {"form": "E", "F": {"height_A": -0.99, "neighbours_A": {"Al": [1.76], "Ni": [1.95], "Ta": [2.14]}, "next_atom_beyond_those_A": 2.44, "Voronoi_volume_A3": 10.6}, "atoms_between_sites": ["F", "Ni"], "host_atoms_well_off_their_sites": 1, "over_the_lowest_form_eV": {"r²SCAN": 0.84}}, {"form": "F", "F": {"height_A": -2.62, "neighbours_A": {"Al": [1.83, 1.84], "Ni": [2.03, 2.03]}, "next_atom_beyond_those_A": 2.66, "Voronoi_volume_A3": 9.6}, "over_the_lowest_form_eV": {"r²SCAN": 0.95}}, {"form": "G", "F": {"height_A": -2.18, "neighbours_A": {"Al": [1.79, 1.81], "Ni": [2.04, 2.11]}, "next_atom_beyond_those_A": 2.71, "Voronoi_volume_A3": 9.7}, "over_the_lowest_form_eV": {"r²SCAN": 0.99}}, {"form": "H", "F": {"height_A": -2.25, "neighbours_A": {"Al": [1.85, 1.87], "Ni": [1.96, 2.0]}, "next_atom_beyond_those_A": 2.61, "Voronoi_volume_A3": 9.6}, "over_the_lowest_form_eV": {"r²SCAN": 1.07}}], "main_hops": [{"hop": 1, "between_forms": ["H", "B"], "atoms_that_move_A": [["F", 1.83]], "F_at_the_top": {"height_A": -1.94, "neighbours_A": {"Al": [1.81], "Ni": [1.94, 1.94]}, "next_atom_beyond_those_A": 2.28, "Voronoi_volume_A3": 9.9}, "top_over_its_two_ends_eV": {"r²SCAN": [0.11, 0.51]}, "top_over_the_lowest_form_eV": {"r²SCAN": 1.18}}, {"hop": 2, "between_forms": ["E", "H"], "atoms_that_move_A": [["F", 1.89]], "F_at_the_top": {"height_A": -1.88, "neighbours_A": {"Al": [1.78, 1.8], "Ni": [2.05]}, "next_atom_beyond_those_A": 2.38, "Voronoi_volume_A3": 10.2}, "top_over_its_two_ends_eV": {"r²SCAN": [0.44, 0.21]}, "top_over_the_lowest_form_eV": {"r²SCAN": 1.28}}, {"hop": 3, "between_forms": ["F", "G"], "atoms_that_move_A": [["F", 2.6]], "F_at_the_top": {"height_A": -2.38, "neighbours_A": {"Al": [1.82, 2.01, 2.06], "Ni": [2.0, 2.17]}, "next_atom_beyond_those_A": 2.75, "Voronoi_volume_A3": 9.1}, "top_over_its_two_ends_eV": {"r²SCAN": [0.35, 0.31]}, "top_over_the_lowest_form_eV": {"r²SCAN": 1.3}}, {"hop": 4, "between_forms": ["C", "D"], "atoms_that_move_A": [["F", 2.24]], "F_at_the_top": {"height_A": -1.52, "neighbours_A": {"Al": [1.76, 1.79]}, "next_atom_beyond_those_A": 2.08, "Voronoi_volume_A3": 10.1}, "top_over_its_two_ends_eV": {"r²SCAN": [0.58, 0.57]}, "top_over_the_lowest_form_eV": {"r²SCAN": 1.33}}], "lowest_route_along_[001]": {"hops_in_a_repeat": 11, "repeat_A": {"[001]": 5.73, "[1-10]": 12.15}, "highest_hop": 4, "migration_barrier_eV": {"r²SCAN": 1.33, "PBEsol": 1.19, "RPBE": 1.14}}, "lowest_route_along_[1-10]": {"hops_in_a_repeat": 11, "repeat_A": {"[001]": 5.73, "[1-10]": 12.15}, "highest_hop": 4, "migration_barrier_eV": {"r²SCAN": 1.33, "PBEsol": 1.19, "RPBE": 1.14}}}], "result": {"in the perfect crystal": {"migration_barrier_eV": {"r²SCAN": 0.34, "PBEsol": 0.24, "RPBE": 0.3}}, "along [001]": {"migration_barrier_eV": {"r²SCAN": 1.33, "PBEsol": 1.19, "RPBE": 1.14}}, "along [1-10]": {"migration_barrier_eV": {"r²SCAN": 1.33, "PBEsol": 1.19, "RPBE": 1.14}}, "segregation_energy_eV_negative_if_bound": {"r²SCAN": -1.49, "PBEsol": -1.4, "RPBE": -1.37}, "easiest_top_over_the_lowest_state_in_the_perfect_crystal_eV": {"r²SCAN": -0.15, "PBEsol": -0.22, "RPBE": -0.23}, "easiest_direction_less_the_perfect_crystal_eV": {"r²SCAN": 0.99, "PBEsol": 0.95, "RPBE": 0.83}, "agreement": "The methods agree on the sign. In r²SCAN, PBEsol and RPBE the migration barrier is higher along the interface. They span 0.16 eV, or 16% of the largest.", "with_the_segregation_energy_counted": {"about": "That difference plus the segregation energy is the change in the activation energy of the flux that this defect carries, while it's dilute and in equilibrium with the perfect crystal. A strongly bound one soon fills its sites, and then gains less. Another defect may carry more.", "easiest_direction_less_the_perfect_crystal_eV": {"r²SCAN": -0.49, "PBEsol": -0.46, "RPBE": -0.53}, "agreement": "The methods agree on the sign. In r²SCAN, PBEsol and RPBE that flux has a lower activation energy along the interface. They span 0.07 eV, or 13% of the largest."}, "log10_rates": {"about": "The common logarithm of (kT/h) exp(−E/kT), per second, with that migration barrier as E. The prefactor is assumed, and entropies and correlation are left out, so it may be off by a few powers of ten. It's for a defect that is already there.", "at_100_C": {"easiest direction": {"r²SCAN": -5.1, "PBEsol": -3.2, "RPBE": -2.5, "spread": 2.6}, "perfect crystal": {"r²SCAN": 8.3, "PBEsol": 9.6, "RPBE": 8.8, "spread": 1.3}}, "at_400_C": {"easiest direction": {"r²SCAN": 3.2, "PBEsol": 4.2, "RPBE": 4.6, "spread": 1.4}, "perfect crystal": {"r²SCAN": 10.6, "PBEsol": 11.4, "RPBE": 10.9, "spread": 0.8}}}}, "structures": {"of": "F as an interstitial, at the interface, relaxed in r²SCAN", "cell_A": [[-8.5906, 8.0993, 0.0], [-5.7271, -12.149, 0.0], [-0.0582, 0.4346, 23.472]], "interface_at_z_A": 11.74, "symbols": "Ni Al Ni Al Ni Al Ni Al Ni Al Ni Al Ni Al Ni Al Ni Al Ni Al Ni Al Ni Al Ni Al N N N N N N N N N N N N N N N N N N N N Ta Ta Ta Ta Ta Ta Ta Ta Ta Ta Ta Ta Ta Ta Ta Ta Ta Ta Ta Ta Ni Al Ni Al Ni Al Ni Al Ni Al Ni Al Ni Al Ni Al Ni Al Ni Al Ni Al Ni Al Ni Al Ni Al Ni Al Ni Al Ni Al Ni Al Ni Al Ni Al Ni Al Ni Al Ni Al Ni Al Ni Al Ni Al Ni Al Ni Al Ni Al Ni Al Ni Al Ni Al Ni Al Ni Al Ni Al Ni Al Ni Al Ni Al Ni Al Ni Al Ni Al Ni Al Ni Al Ni Al Ni Al Ni Al Ni Al Ni Al Ni Al Ni Al Ni Al Ni Al Ni Al Ni Al Ni Al Ni Al Ni Al Ni Al Ni Al Ni Al Ni Al Ni Al Ni Al Ni Al Ni Al Ta Ta Ta Ta Ta Ta Ta Ta Ta Ta Ta Ta Ta Ta Ta Ta Ta Ta Ta Ta N N N N N N N N N N N N N N N N N N N N Ta Ta Ta Ta Ta Ta Ta Ta Ta Ta Ta Ta Ta Ta Ta Ta Ta Ta Ta Ta N N N N N N N N N N N N N N N N N N N N Ta Ta Ta Ta Ta Ta Ta Ta Ta Ta Ta Ta Ta Ta Ta Ta Ta Ta Ta Ta F", "lowest_form_A": [[2.24, 0.24, 0.31], [3.98, 1.94, 0.38], [2.59, 3.9, 0.33], [3.86, 6.14, 0.37], [5.13, -3.79, 0.32], [6.63, -1.96, 0.76], [5.72, 0.19, 0.23], [6.76, 2.29, 0.41], [5.4, 4.26, 0.3], [6.88, 6.43, 0.41], [5.15, 8.22, 0.25], [6.65, 10.15, 0.38], [7.6, -4.04, 0.21], [9.5, -2.37, 0.36], [8.22, -0.26, 0.26], [9.32, 2.02, 0.49], [8.16, 4.39, 0.48], [9.72, 6.19, 0.52], [8.35, 8.36, 0.34], [3.87, -1.6, 0.38], [10.76, -0.13, 0.26], [12.14, 1.88, 0.44], [10.86, 3.87, 0.51], [12.32, 5.94, 0.4], [13.75, 3.96, 0.28], [9.38, -5.87, 0.36], [4.22, 6.55, 20.05], [7.08, 7.33, 20.07], [3.52, 3.7, 20.08], [6.37, 4.5, 20.1], [9.24, 5.31, 20.11], [2.79, 0.86, 20.07], [5.66, 1.66, 20.1], [8.54, 2.48, 20.09], [11.43, 3.31, 20.09], [7.81, 10.17, 20.08], [4.94, -1.16, 20.11], [7.82, -0.34, 20.09], [10.7, 0.48, 20.05], [4.97, 9.37, 20.08], [9.96, 8.14, 20.08], [7.13, -3.19, 20.1], [9.97, -2.36, 20.05], [12.12, 6.14, 20.08], [9.26, -5.2, 20.05], [5.68, 12.22, 20.07], [3.76, 8.17, 21.52], [6.63, 8.91, 21.55], [3.02, 5.34, 21.52], [5.82, 6.12, 21.52], [8.69, 6.94, 21.54], [2.3, 2.49, 21.53], [5.16, 3.28, 21.54], [8.04, 4.05, 21.6], [10.93, 4.97, 21.6], [1.61, -0.35, 21.52], [4.39, 0.44, 21.56], [7.35, 1.25, 21.55], [10.27, 2.1, 21.53], [13.14, 2.91, 21.53], [3.75, -2.44, 21.5], [6.64, -1.56, 21.6], [9.51, -0.69, 21.48], [5.93, -4.38, 21.54], [8.85, -3.58, 21.54], [8.06, -6.39, 21.52], [2.38, 2.1, 2.34], [3.87, 4.13, 2.37], [10.93, -2.03, 2.35], [12.34, 0.03, 2.38], [5.17, -1.91, 2.57], [6.72, 0.11, 2.47], [5.34, 2.14, 2.43], [6.71, 4.2, 2.44], [5.29, 6.19, 2.38], [6.7, 8.25, 2.37], [5.19, 10.18, 2.38], [0.9, 0.08, 2.36], [8.14, -2.0, 2.54], [9.5, 0.02, 2.42], [8.09, 2.14, 2.54], [9.51, 4.14, 2.51], [8.16, 6.21, 2.48], [9.55, 8.23, 2.44], [2.42, -1.87, 2.37], [3.86, 0.15, 2.4], [10.85, 2.06, 2.51], [12.35, 4.06, 2.42], [10.97, 6.13, 2.51], [6.6, -3.99, 2.47], [8.0, -6.04, 2.4], [9.48, -4.05, 2.39], [2.38, 4.15, 4.37], [3.81, 6.19, 4.4], [10.94, 0.13, 4.43], [12.39, 2.12, 4.45], [5.23, 0.11, 4.48], [6.67, 2.14, 4.51], [5.26, 4.17, 4.44], [6.67, 6.2, 4.46], [5.24, 8.22, 4.38], [6.67, 10.24, 4.41], [13.8, 4.14, 4.41], [0.91, 2.14, 4.38], [8.09, 0.08, 4.5], [9.49, 2.13, 4.54], [8.09, 4.18, 4.53], [9.52, 6.19, 4.51], [8.11, 8.2, 4.43], [3.75, -1.88, 4.51], [2.35, 0.15, 4.38], [3.82, 2.14, 4.4], [10.94, 4.14, 4.51], [6.64, -5.97, 4.46], [5.18, -3.92, 4.5], [6.64, -1.91, 4.51], [8.06, -3.93, 4.44], [9.55, -1.92, 4.47], [10.97, -1.86, 6.45], [3.83, 8.24, 6.43], [10.98, 2.16, 6.5], [12.39, 4.2, 6.46], [5.21, 2.16, 6.49], [6.65, 4.18, 6.52], [5.24, 6.22, 6.46], [6.7, 8.23, 6.43], [5.27, 10.26, 6.46], [0.9, 0.16, 6.4], [8.05, -5.89, 6.4], [9.52, -3.88, 6.41], [8.06, 2.18, 6.58], [9.53, 4.18, 6.55], [8.1, 6.19, 6.54], [9.49, 8.25, 6.54], [2.33, -1.84, 6.52], [3.76, 0.15, 6.47], [2.35, 2.18, 6.39], [3.8, 4.2, 6.41], [10.94, 6.22, 6.5], [6.6, -3.88, 6.48], [5.18, -1.86, 6.57], [6.64, 0.15, 6.55], [8.07, -1.88, 6.51], [9.49, 0.16, 6.48], [10.93, 0.2, 8.39], [12.46, 2.22, 8.49], [11.05, 4.23, 8.54], [6.65, -5.84, 8.51], [5.17, 4.18, 8.49], [6.63, 6.16, 8.54], [5.32, 8.23, 8.4], [6.64, 10.27, 8.55], [13.81, 4.25, 8.43], [0.82, 2.24, 8.36], [8.03, -3.79, 8.41], [9.54, -1.79, 8.47], [8.08, 4.18, 8.6], [9.56, 6.21, 8.57], [8.06, 8.19, 8.57], [3.7, -1.87, 8.59], [2.23, 0.19, 8.43], [3.77, 2.15, 8.45], [2.38, 4.2, 8.37], [3.77, 6.22, 8.47], [5.22, -3.84, 8.57], [6.63, -1.77, 8.58], [5.13, 0.15, 8.57], [6.6, 2.17, 8.59], [8.11, 0.22, 8.61], [9.57, 2.23, 8.55], [11.44, 2.31, 10.75], [12.48, 4.41, 10.54], [11.06, 6.35, 10.65], [6.73, -3.53, 10.55], [4.77, 6.21, 10.71], [6.65, 7.86, 10.58], [5.4, 10.03, 10.72], [0.75, 0.27, 10.5], [8.08, -5.56, 10.53], [9.56, -3.74, 10.25], [8.38, -1.68, 10.65], [9.61, 0.5, 10.57], [8.28, 5.99, 10.62], [9.53, 8.24, 10.59], [7.91, 10.15, 10.72], [3.43, 0.16, 10.54], [2.2, 2.22, 10.2], [3.76, 4.07, 10.46], [10.9, -1.64, 10.59], [3.82, 8.31, 10.2], [4.93, -1.71, 10.73], [6.58, 0.07, 10.59], [5.13, 2.03, 10.65], [6.5, 4.32, 10.58], [7.92, 2.31, 10.64], [9.66, 4.02, 10.58], [3.8, 8.19, 12.82], [6.66, 9.01, 12.97], [3.27, 5.45, 12.88], [6.06, 6.15, 12.88], [8.77, 6.94, 12.92], [2.51, 2.22, 12.76], [5.23, 3.32, 12.89], [8.06, 4.1, 12.9], [10.9, 4.88, 12.89], [1.68, -0.42, 12.92], [4.61, 0.41, 12.92], [7.38, 1.27, 12.9], [10.13, 2.05, 12.88], [13.07, 2.88, 12.89], [3.77, -2.38, 12.94], [6.61, -1.61, 12.88], [9.5, -0.83, 12.91], [5.8, -4.45, 12.91], [8.46, -3.61, 12.86], [8.04, -6.48, 12.85], [4.3, 6.55, 14.34], [7.13, 7.36, 14.4], [3.57, 3.69, 14.31], [6.42, 4.51, 14.37], [9.26, 5.31, 14.36], [2.86, 0.83, 14.35], [5.71, 1.67, 14.36], [8.53, 2.48, 14.37], [11.39, 3.27, 14.34], [7.85, 10.17, 14.41], [4.97, -1.19, 14.39], [7.83, -0.38, 14.35], [10.68, 0.46, 14.32], [4.98, 9.38, 14.36], [9.96, 8.15, 14.4], [7.06, -3.21, 14.38], [9.97, -2.37, 14.34], [12.1, 6.1, 14.34], [9.22, -5.26, 14.3], [5.68, 12.18, 14.35], [3.77, 8.16, 15.75], [6.63, 8.96, 15.8], [3.06, 5.31, 15.74], [5.93, 6.13, 15.78], [8.78, 6.93, 15.8], [2.34, 2.48, 15.72], [5.21, 3.29, 15.77], [8.07, 4.1, 15.79], [10.92, 4.9, 15.78], [1.63, -0.35, 15.78], [4.5, 0.45, 15.79], [7.35, 1.26, 15.78], [10.21, 2.07, 15.77], [13.07, 2.89, 15.77], [3.78, -2.38, 15.81], [6.63, -1.58, 15.79], [9.5, -0.76, 15.76], [5.91, -4.42, 15.79], [8.78, -3.61, 15.74], [8.06, -6.44, 15.75], [4.24, 6.53, 17.2], [7.11, 7.34, 17.23], [3.53, 3.69, 17.19], [6.39, 4.5, 17.22], [9.26, 5.31, 17.24], [2.82, 0.87, 17.21], [5.68, 1.67, 17.23], [8.54, 2.48, 17.23], [11.4, 3.29, 17.22], [7.82, 10.18, 17.23], [4.97, -1.17, 17.24], [7.82, -0.36, 17.22], [10.69, 0.46, 17.2], [4.96, 9.37, 17.22], [9.97, 8.14, 17.24], [7.11, -3.19, 17.22], [9.98, -2.39, 17.19], [12.12, 6.12, 17.22], [9.26, -5.22, 17.18], [5.68, 12.2, 17.21], [3.77, 8.16, 18.64], [6.62, 8.96, 18.66], [3.05, 5.32, 18.63], [5.91, 6.12, 18.66], [8.77, 6.92, 18.68], [2.33, 2.49, 18.64], [5.19, 3.29, 18.66], [8.06, 4.1, 18.68], [10.92, 4.91, 18.68], [1.62, -0.35, 18.65], [4.48, 0.46, 18.67], [7.34, 1.27, 18.67], [10.21, 2.09, 18.66], [13.07, 2.9, 18.66], [3.76, -2.38, 18.67], [6.63, -1.57, 18.68], [9.49, -0.75, 18.64], [5.92, -4.4, 18.67], [8.78, -3.58, 18.64], [8.06, -6.42, 18.64], [10.39, -3.99, 12.36]], "top_of_the_easiest_route_A": [[2.24, 0.24, 0.31], [3.98, 1.94, 0.38], [2.59, 3.9, 0.33], [3.86, 6.14, 0.37], [5.13, -3.79, 0.32], [6.63, -1.96, 0.76], [5.72, 0.19, 0.23], [6.76, 2.29, 0.41], [5.4, 4.26, 0.3], [6.88, 6.43, 0.41], [5.15, 8.22, 0.25], [6.65, 10.15, 0.38], [7.6, -4.04, 0.21], [9.5, -2.37, 0.36], [8.22, -0.26, 0.26], [9.32, 2.02, 0.49], [8.16, 4.39, 0.48], [9.72, 6.19, 0.52], [8.35, 8.36, 0.34], [3.87, -1.6, 0.38], [10.76, -0.13, 0.26], [12.14, 1.88, 0.44], [10.86, 3.87, 0.51], [12.32, 5.94, 0.4], [13.75, 3.96, 0.28], [9.38, -5.87, 0.36], [4.22, 6.55, 20.05], [7.08, 7.33, 20.07], [3.52, 3.7, 20.08], [6.37, 4.5, 20.1], [9.24, 5.31, 20.11], [2.79, 0.86, 20.07], [5.66, 1.66, 20.1], [8.54, 2.48, 20.09], [11.43, 3.31, 20.09], [7.81, 10.17, 20.08], [4.94, -1.16, 20.11], [7.82, -0.34, 20.09], [10.7, 0.48, 20.05], [4.97, 9.37, 20.08], [9.96, 8.14, 20.08], [7.13, -3.19, 20.1], [9.97, -2.36, 20.05], [12.12, 6.14, 20.08], [9.26, -5.2, 20.05], [5.68, 12.22, 20.07], [3.76, 8.17, 21.52], [6.63, 8.91, 21.55], [3.02, 5.34, 21.52], [5.82, 6.12, 21.52], [8.69, 6.94, 21.54], [2.3, 2.49, 21.53], [5.16, 3.28, 21.54], [8.04, 4.05, 21.6], [10.93, 4.97, 21.6], [1.61, -0.35, 21.52], [4.39, 0.44, 21.56], [7.35, 1.25, 21.55], [10.27, 2.1, 21.53], [13.14, 2.91, 21.53], [3.75, -2.44, 21.5], [6.64, -1.56, 21.6], [9.51, -0.69, 21.48], [5.93, -4.38, 21.54], [8.85, -3.58, 21.54], [8.06, -6.39, 21.52], [2.38, 2.08, 2.33], [3.87, 4.11, 2.36], [10.92, -2.05, 2.34], [12.35, 0.01, 2.37], [5.17, -1.94, 2.58], [6.72, 0.08, 2.46], [5.34, 2.13, 2.42], [6.71, 4.18, 2.43], [5.29, 6.17, 2.37], [6.7, 8.23, 2.38], [5.2, 10.16, 2.38], [0.9, 0.06, 2.35], [8.14, -2.02, 2.53], [9.5, 0.0, 2.41], [8.09, 2.12, 2.53], [9.51, 4.12, 2.5], [8.16, 6.19, 2.48], [9.55, 8.2, 2.45], [2.42, -1.89, 2.38], [3.86, 0.13, 2.4], [10.86, 2.04, 2.5], [12.36, 4.04, 2.42], [10.98, 6.1, 2.51], [6.61, -4.02, 2.46], [8.01, -6.06, 2.4], [9.48, -4.07, 2.37], [2.37, 4.1, 4.34], [3.8, 6.15, 4.38], [10.94, 0.09, 4.42], [12.4, 2.07, 4.44], [5.23, 0.07, 4.48], [6.66, 2.09, 4.5], [5.25, 4.13, 4.4], [6.67, 6.16, 4.45], [5.24, 8.16, 4.39], [6.67, 10.19, 4.41], [13.82, 4.1, 4.4], [0.93, 2.09, 4.38], [8.08, 0.04, 4.48], [9.49, 2.09, 4.52], [8.1, 4.14, 4.49], [9.54, 6.14, 4.5], [8.11, 8.15, 4.45], [3.76, -1.94, 4.52], [2.36, 0.1, 4.38], [3.81, 2.09, 4.39], [10.95, 4.09, 4.49], [6.66, -6.02, 4.47], [5.2, -3.97, 4.5], [6.64, -1.96, 4.51], [8.08, -3.98, 4.44], [9.55, -1.97, 4.45], [10.94, -1.9, 6.42], [3.82, 8.18, 6.42], [10.98, 2.1, 6.48], [12.4, 4.12, 6.44], [5.19, 2.08, 6.46], [6.69, 4.12, 6.44], [5.2, 6.14, 6.45], [6.68, 8.15, 6.46], [5.26, 10.19, 6.45], [0.92, 0.07, 6.41], [8.1, -5.98, 6.42], [9.54, -3.97, 6.4], [8.07, 2.1, 6.55], [9.54, 4.11, 6.52], [8.13, 6.12, 6.49], [9.5, 8.17, 6.54], [2.33, -1.94, 6.52], [3.78, 0.06, 6.48], [2.37, 2.08, 6.41], [3.74, 4.13, 6.33], [10.97, 6.16, 6.48], [6.65, -3.96, 6.48], [5.2, -1.96, 6.57], [6.63, 0.08, 6.54], [8.09, -1.96, 6.5], [9.48, 0.09, 6.44], [10.88, 0.11, 8.33], [12.44, 2.13, 8.47], [11.05, 4.16, 8.51], [6.69, -5.94, 8.48], [5.13, 4.09, 8.14], [6.66, 6.1, 8.44], [5.25, 8.1, 8.46], [6.62, 10.12, 8.54], [13.82, 4.16, 8.41], [0.94, 2.1, 8.42], [8.13, -3.94, 8.41], [9.53, -1.91, 8.48], [8.09, 4.12, 8.56], [9.6, 6.15, 8.53], [8.06, 8.09, 8.61], [3.73, -2.02, 8.56], [2.27, 0.02, 8.45], [3.76, 2.03, 8.51], [2.39, 4.12, 8.42], [3.73, 6.15, 8.47], [5.27, -3.94, 8.55], [6.68, -1.9, 8.56], [5.13, 0.02, 8.6], [6.58, 2.09, 8.57], [8.12, 0.14, 8.54], [9.57, 2.16, 8.55], [11.35, 2.26, 10.71], [12.45, 4.32, 10.53], [11.09, 6.3, 10.65], [6.84, -3.76, 10.52], [4.55, 6.34, 10.93], [6.58, 7.73, 10.6], [5.28, 9.87, 10.7], [0.7, -0.03, 10.46], [8.14, -5.8, 10.43], [9.56, -3.94, 10.36], [8.24, -1.78, 10.59], [9.53, 0.4, 10.55], [8.36, 6.05, 10.56], [9.59, 8.22, 10.58], [7.8, 9.96, 10.72], [3.49, -0.26, 10.56], [2.28, 1.79, 10.47], [3.44, 3.92, 10.64], [10.73, -1.82, 10.66], [3.63, 8.24, 10.19], [5.26, -1.9, 10.69], [6.66, 0.06, 10.56], [5.01, 1.73, 10.77], [6.86, 4.31, 10.62], [7.96, 2.26, 10.62], [9.66, 4.01, 10.57], [3.78, 8.16, 12.85], [6.66, 9.02, 12.95], [3.09, 5.35, 12.93], [6.0, 6.14, 12.92], [8.77, 6.97, 12.9], [2.35, 2.53, 12.85], [5.22, 3.31, 12.94], [8.06, 4.11, 12.94], [10.9, 4.91, 12.89], [1.68, -0.34, 12.9], [4.54, 0.47, 12.92], [7.34, 1.27, 12.91], [10.13, 2.06, 12.87], [13.08, 2.87, 12.88], [3.77, -2.35, 12.9], [6.65, -1.61, 12.89], [9.48, -0.82, 12.93], [5.83, -4.4, 12.91], [8.72, -3.58, 12.88], [8.05, -6.47, 12.82], [4.28, 6.54, 14.35], [7.12, 7.37, 14.39], [3.55, 3.7, 14.36], [6.41, 4.51, 14.4], [9.26, 5.33, 14.37], [2.84, 0.88, 14.35], [5.68, 1.69, 14.38], [8.53, 2.48, 14.37], [11.39, 3.28, 14.33], [7.84, 10.19, 14.37], [4.98, -1.16, 14.37], [7.82, -0.36, 14.36], [10.68, 0.46, 14.33], [4.96, 9.38, 14.35], [9.96, 8.17, 14.38], [7.09, -3.2, 14.36], [9.97, -2.39, 14.36], [12.11, 6.12, 14.33], [9.25, -5.22, 14.32], [5.68, 12.2, 14.33], [3.77, 8.16, 15.75], [6.63, 8.97, 15.79], [3.06, 5.32, 15.78], [5.92, 6.14, 15.79], [8.78, 6.94, 15.79], [2.34, 2.49, 15.76], [5.2, 3.3, 15.8], [8.07, 4.11, 15.8], [10.93, 4.91, 15.78], [1.62, -0.34, 15.77], [4.49, 0.46, 15.79], [7.35, 1.27, 15.79], [10.21, 2.08, 15.77], [13.07, 2.9, 15.76], [3.77, -2.37, 15.79], [6.63, -1.57, 15.78], [9.49, -0.76, 15.77], [5.91, -4.4, 15.78], [8.78, -3.6, 15.76], [8.06, -6.42, 15.75], [4.24, 6.54, 17.21], [7.11, 7.34, 17.23], [3.53, 3.7, 17.22], [6.4, 4.51, 17.24], [9.26, 5.32, 17.23], [2.81, 0.87, 17.22], [5.68, 1.67, 17.23], [8.54, 2.48, 17.23], [11.4, 3.3, 17.22], [7.82, 10.18, 17.22], [4.96, -1.16, 17.23], [7.82, -0.35, 17.23], [10.69, 0.47, 17.2], [4.96, 9.38, 17.21], [9.97, 8.15, 17.23], [7.11, -3.18, 17.22], [9.97, -2.38, 17.21], [12.12, 6.13, 17.21], [9.25, -5.21, 17.2], [5.68, 12.21, 17.2], [3.77, 8.17, 18.64], [6.62, 8.97, 18.66], [3.05, 5.33, 18.65], [5.91, 6.13, 18.66], [8.77, 6.93, 18.67], [2.33, 2.49, 18.65], [5.19, 3.29, 18.67], [8.06, 4.1, 18.68], [10.92, 4.92, 18.67], [1.62, -0.35, 18.65], [4.48, 0.46, 18.67], [7.34, 1.27, 18.67], [10.21, 2.09, 18.66], [13.07, 2.9, 18.65], [3.76, -2.38, 18.66], [6.63, -1.56, 18.68], [9.49, -0.75, 18.64], [5.91, -4.4, 18.66], [8.78, -3.58, 18.65], [8.06, -6.42, 18.64], [-9.17, 0.22, 10.21]]}, "run_times": ["search for forms and paths on the learned potential PET-MAD (297 atoms): 25,816 s on 16 vCPUs (AMD EPYC).", "r²SCAN relaxations of forms, paths and saddles in the DFT code, 19 runs (297 atoms): 29 to 162 s each on one H100.", "force constants on the learned potential PET-MAD, from which DFT's optimiser starts, 13 runs (297 atoms): 165 to 303 s each on 8 vCPUs (AMD EPYC, Intel Xeon).", "search for forms and paths on the learned potential PET-MAD, 17 runs (129 to 297 atoms): 4 to 1,215 s each on 8 vCPUs (AMD EPYC, Intel Xeon).", "r²SCAN single point, with a search for lower electronic states, in the DFT code, 13 runs (296 to 297 atoms): 108 to 130 s each on one H100.", "PBEsol stresses of the perfect crystal, for its lattice, in the DFT code (2 atoms): 5 s on 16 vCPUs (AMD EPYC).", "PBEsol single point, with a search for lower electronic states, in the DFT code, 4 runs (296 to 297 atoms): 46 to 58 s each on one H100.", "RPBE stresses of the perfect crystal, for its lattice, in the DFT code (2 atoms): 7 s on 16 vCPUs (AMD EPYC).", "RPBE single point, with a search for lower electronic states, in the DFT code, 4 runs (296 to 297 atoms): 50 to 58 s each on one H100.", "r²SCAN relaxations of forms, paths and saddles in the DFT code, 13 runs (129 atoms): 95 to 2,914 s each on 8 vCPUs (AMD EPYC, Intel Xeon).", "r²SCAN single point, with a search for lower electronic states, in the DFT code, 4 runs (128 to 129 atoms): 307 to 982 s each on 16 vCPUs (AMD EPYC, Intel Xeon).", "PBEsol single point, with a search for lower electronic states, in the DFT code, 2 runs (129 atoms): 100 to 114 s each on 16 vCPUs (AMD EPYC, Intel Xeon).", "RPBE single point, with a search for lower electronic states, in the DFT code, 2 runs (129 atoms): 134 to 221 s each on 16 vCPUs (Intel Xeon).", "PBEsol single point, with a search for lower electronic states, in the DFT code (128 atoms): 19 s on one H200.", "RPBE single point, with a search for lower electronic states, in the DFT code (128 atoms): 20 s on one H200."]}